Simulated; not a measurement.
{"formula": "Ni3Pt4Zn", "space_group": "I4/mmm", "property": "electric field gradients and quadrupole couplings", "method": {"name": "r²SCAN", "program": "our DFT code", "known_error": "These runs use our DFT code's usual PAW data, as the ground state did."}, "notes": ["The gradients are for atoms at rest. Vzz is the tensor's principal value of largest size. A coupling is the size of eQVzz/h, for the isotope's tabulated quadrupole moment Q (Stone, IAEA, INDC(NDS)-0833, 2021). A site's number counts its element's sites in the structure's order.", "Spin–orbit coupling is left out, which can move the gradients at and beside Pt. In our tests it moved some heavy elements' by next to nothing, and Bi's in Bi₂Se₃ by over half.", "We haven't compared a gradient at Pt with measurement, so the known error doesn't cover it.", "The gradients are those of the magnetic state, whose order, uneven filling of the orbitals or slight distortion can give a site a gradient or an asymmetry that the structure's symmetry forbids. Where it makes a site's atoms differ, the largest is given. An NQR line leaves out the hyperfine field of that order, which would split it.", "The remaining notes are on the crystal's structure and ground state.", "r²SCAN can give a metal moments that are too large, or that the real one lacks, and can choose the wrong order."], "caution": "Some of these results are doubtful; see the notes after them.", "structure": {"cell": {"a": 3.871, "c": 14.291}, "sites": [["Ni", "2a", 0, 0, 0], ["Ni", "4e", 0, 0, 0.2496], ["Pt", "8g", 0, 0.5, 0.127], ["Zn", "2b", 0, 0, 0.5]], "relaxed_in": "r²SCAN", "starting_structure": "a calculated one from the Alexandria database"}, "values": {"sites": {"Ni1": {"Vzz_1e21_V_per_m2": 2.9, "asymmetry": 0.0, "isotope": "61Ni", "quadrupole_coupling_size_MHz": 11.4, "highest_NQR_line_MHz": 5.68}, "Ni2": {"Vzz_1e21_V_per_m2": 4.77, "asymmetry": 0.0, "isotope": "61Ni", "quadrupole_coupling_size_MHz": 18.7, "highest_NQR_line_MHz": 9.34}, "Pt": {"Vzz_1e21_V_per_m2": 8.72, "asymmetry": 0.6, "Vzz_axis": "along c"}, "Zn": {"Vzz_1e21_V_per_m2": -1.61, "asymmetry": 0.0, "isotope": "67Zn", "quadrupole_coupling_size_MHz": 4.76, "highest_NQR_line_MHz": 1.43}}}, "ground_state": {"method": "r²SCAN", "program": "our DFT code", "energy_above_hull_meV_per_atom": 8, "magnetic_order": "ferromagnetic"}, "notes_on_the_results": {"notes": ["By Löwdin's projections in our DFT code, Pt's d orbitals hold 9.10 electrons, and dxy + dx²−y² − (dxz + dyz)/2 − dz² is −0.10, with z along the axis of Vzz. These counts move charge from anions to cations, so they compare only between sites with like neighbours, and to about 0.03 electron. A positive imbalance makes Vzz more positive, but uneven p orbitals, which aren't counted, often outweigh it.", "The gradient at Pt is what is left of large parts that cancel.", "The gradient at Ni1 and Ni2 is less sure than the known error says. In our repeats of gradients over 0.3 × 10²¹ V/m² that passed our other checks, our DFT code's and VASP's sizes differed by over a quarter at 17 of 48 sites of Ni, against 4% of the sites of most other elements.", "At Ni1, Ni2 and Zn, a coarser mesh of k-points may change the gradient by up to a quarter, or by 0.04 × 10²¹ V/m² where it is small."]}, "run_times": {"this_property": ["Our DFT code, r²SCAN single point with electric field gradients, 3 runs (8 atoms, 3,888 k-points, spin-polarised): 58 s to 1.9 min each on 16 vCPUs (Intel Xeon), summing to 4.5 min.", "Our DFT code, r²SCAN search for the lowest filling of the orbitals with electric field gradients (8 atoms, 3,888 k-points, spin-polarised): 2.3 min on 16 vCPUs (Intel Xeon).", "Our DFT code, r²SCAN single point with electric field gradients on a coarser k-mesh as a check, 3 runs (8 atoms, 1,728 k-points, spin-polarised): 97 s to 2.9 min each on 4 vCPUs (Intel Xeon), summing to 6.6 min.", "Our DFT code, r²SCAN search for the lowest filling of the orbitals with electric field gradients on a coarser k-mesh as a check (8 atoms, 1,728 k-points, spin-polarised): 2.1 min on 4 vCPUs (Intel Xeon).", "Our DFT code, r²SCAN single point (8 atoms, 800 k-points, spin-polarised): 92 s on 4 vCPUs (AMD EPYC).", "Together these used 2.5 vCPU-hours."]}}